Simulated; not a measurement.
{"formula": "Fe3Pt", "space_group": "Pm-3m", "property": "relaxed structure and ground state", "method": {"name": "r²SCANh", "program": "dft", "in_general": "The crystal is relaxed with density functional theory in a plane-wave PAW code, using r²SCANh, a hybrid of r²SCAN with a tenth of exact exchange, with spin. DFT starts from a learned potential's guess (PET-MAD or PET-OMat) where that lies near the starting structure, and from the starting structure too where the guess goes far. A few collinear magnetic orders are tried wherever a moment survives, and the relaxation keeps the starting symmetry unless such an order lowers it. All this is at 0 K, for perfectly ordered crystals, without zero-point energy, spin–orbit coupling, a Hubbard U or long-range dispersion forces. Here r²SCAN relaxes each crystal first and searches its magnetic orders. r²SCANh then relaxes it again on a coarser k-mesh, and its energy is corrected to the usual mesh by the change that r²SCAN shows between the two. That leaves an error of about 2 meV per atom in an insulator, and up to 20 in a metal. Where both functionals give a crystal no moments and a gap of over 0.15 eV, and r²SCAN shows that the coarser mesh displaces its structure, that is corrected in the same way.", "caveats": ["In a magnetic alloy or element, r²SCANh has several states of the d orbitals, and one of lower symmetry may lie below this one. In our tests in HSE06 one did in four of eight such metals, by 0.04 to 0.21 eV per atom."]}, "notes": ["r²SCANh began from r²SCAN's result, and ran on a coarser k-mesh. Its energy is corrected to the usual mesh by the change that r²SCAN shows between the two, which in a metal leaves it uncertain by 5 to 20 meV per atom."], "values": {"volume_Å3_per_atom": 13.27, "density_g_per_cm3": 11.34, "formation_energy_eV_per_atom": -0.221, "band_gap_eV": 0.0, "magnetic_order": "ferromagnetic", "net_spin_moment_μB_per_formula_unit": 9.66, "largest_atomic_spin_moment_μB": 3.27}, "structure": {"cell": {"a": 3.758}, "sites": [["Fe", "3c", 0, 0.5, 0.5], ["Pt", "1a", 0, 0, 0]], "relaxed_in": "r²SCANh", "starting_structure": "a measured one from the Crystallography Open Database", "before_relaxation": {"space_group": "Pm-3m", "cell": {"a": 3.73}, "sites": [["Fe", "3c", 0, 0.5, 0.5], ["Pt", "1a", 0, 0, 0]]}}, "measured": ["Measured at an unlisted temperature: a = 3.730 Å (Buschow et al., Journal of Magnetism and Magnetic Materials 38, 1, 1983; COD 1523353). The relaxed volume is 2.3% larger."], "notes_on_the_results": {"notes": ["Relaxed Fe₃Pt: space group Pm-3m, 4 atoms in the primitive cell, 13.27 Å³ per atom, 11.34 g/cm³", "Neighbours: Fe has 8 Fe at 2.66 Å and 4 Pt at 2.66 Å [cuboctahedron]. Pt has 12 Fe at 2.66 Å [cuboctahedron]. The shortest Pt–Pt distance is 3.76 Å.", "Formation energy: −0.221 eV per atom, from ferromagnetic bcc Fe (space group Im-3m) and fcc Pt (space group Fm-3m, ferromagnetic in the lowest state that our search found in r²SCANh, unlike the real metal).", "Magnetism: ferromagnetic, with a net moment of 9.66 μB per formula unit (μ₀M = 2.120 T). The moments within atomic spheres, whose radii are about 0.4 of each atom's shortest bond and so grow with it, are Fe 3.27, Pt 0.34 μB. This order is the lowest that a search in r²SCAN found from nine collinear starts. In r²SCAN itself, the best order with opposed spins lies 118 meV per Fe above parallel spins.", "A second start, with a U on the open shells, didn't converge in at least one of the states that were compared. So a lower state may have been missed, which can lie 0.2 eV per atom below this one. In a magnetic alloy or element, r²SCANh has several states of the d orbitals, and one of lower symmetry may lie below this one. In our tests in HSE06 one did in four of eight such metals, by 0.04 to 0.21 eV per atom.", "r²SCAN had relaxed the crystal to 13.14 Å³ per atom.", "Band gap (r²SCANh): none, so it is a metal."]}, "run_times": {"this_calculation": ["r²SCAN single point, 16 runs: from 3 s (4 atoms, 1,024 k-points, spin-polarised, light settings) to 35 s (8 atoms, 784 k-points, spin-polarised) on 4 vCPUs, summing to 2.9 min.", "r²SCAN relaxation, 4 runs (spin-polarised): from 8 s (4 atoms, 686 k-points, 6 steps) to 26 s (8 atoms, 350 k-points, 8 steps) on 4 vCPUs, summing to 72 s.", "r²SCAN single point (4 atoms, 686 k-points, spin-polarised, light settings): 4 s on 4 vCPUs (AMD EPYC 9R45).", "r²SCANh single point, 3 runs (spin-polarised): from 65 s (4 atoms, 432 k-points) to 4.8 min (8 atoms, 216 k-points) on 16 vCPUs, summing to 9.7 min.", "r²SCANh single point, with its SCF unconverged, 2 runs (4 atoms, 432 k-points, spin-polarised): 27 to 50 s each on 16 vCPUs (Intel Xeon).", "r²SCANh relaxation, 2 runs (spin-polarised): 2.5 min (4 atoms, 432 k-points, 4 steps) and 12 min (8 atoms, 216 k-points, 5 steps) on 16 vCPUs (Intel Xeon).", "Together these used 7.1 vCPU-hours."]}}